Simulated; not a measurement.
{"what": "The passage of one Ag atom through graphene with no defect, at 2% biaxial tension.", "series": ["Metals through graphene with no defect, at 2% biaxial tension (the metal changes)", "Ag through graphene with no defect, under biaxial tension (the strain changes)"], "method": "Plane-wave PAW DFT in our DFT code, with a smooth cutoff about 420 eV, Gaussian smearing of 0.05 eV, a dipole correction and a search for lower electronic states at each minimum and top. Structures, and every value that names no other method, are from r²SCAN+rVV10 on a shifted 2×2 k-mesh, at its own lattice constant. The values of HSE06+rVV10, rev-vdW-DF2, RPBE are single points at those structures, and not their own minima or saddles. HSE06's rVV10 has our DFT code's own fitted damping. RPBE has no dispersion. Each value under energies includes the change that r²SCAN+rVV10 gave on a shifted 4×4 k-mesh. The periodic cell is neutral, with one guest, and the sheet free-standing, with no substrate, metal film or field. Energies are static, with no zero-point or thermal terms, and with collinear spin and no spin–orbit coupling.", "search": "The learned potential PET-MAD-S 1.6 proposed the structures: it dropped the atom on up to ten spots of each face (or of one, where they're alike) and put it at 16 random places in the sheet, all within 2.3 Å of the cell's middle, and relaxed 7 ways through, of which 2 had their minima relaxed in DFT. The minima and tops given here were then relaxed in r²SCAN+rVV10, with every atom free and the cell fixed, the tops by a climbing elastic band. The atom was also dropped on any of the usual sites that those lacked in r²SCAN+rVV10 itself. The path is the lowest over all those hops, which may be joined through copies by symmetry. Hops that looked far lower than the highest weren't climbed. No path was tried on which the atom stays behind in place of one of the sheet's, so a lower route may exist.", "lab_check": "The barriers are unchecked, as we found no measured one for a metal's passage through a known opening. Against related measurements, mostly on supported sheets or bulk crystals, r²SCAN+rVV10 missed two of our marks. Taking a top under the free atom's energy plus 0.3 eV as passable, it gave 4 of 5 reported outcomes (3 of them inferred with DFT's help), but not the only one that was blocked, Au at bilayer silica. For K on graphene it gave a binding 46% (0.46 eV) stronger, and a height just over 7% lower, than those on graphite, against marks of 25% and 7%. It met our marks on 6 bond lengths in graphene's holes (1.2% off on average; 4 are EXAFS fits of N-doped carbon powders) and on adatoms' sites and magnetism (5 of 6 right, but not Co's site).", "known_errors": "The search can miss a lower path or minimum. A second one, with other random starts and twice the effort, moved 5 of 58 random cases' barriers by over 0.1 eV: one down by 0.4 eV (53%), and four up by 8 to 14%. Another learned potential led DFT to a barrier over 0.1 eV lower in 2 of 27 (by 4 to 5%), and to such a deeper minimum in 1 of 28 (by 7% of its binding). Cells about twice as large moved 10 barriers by 0.05 eV on average (1.5% of their mean, but 45% of the smallest), and their binding energies by up to 7%, though the cases that depend most on the k-mesh weren't among them. In 4 cases VASP, on the same structures, differed by up to 0.02 eV in the barrier (at most 8%) and up to 0.13 eV in the binding energy (29% of that one).", "definitions": "A minimum counts if the guest has pulled none of the sheet's atoms from its place, or else only where no other was found. A landing is the lowest such one that an atom dropped from that side relaxed into, which can lie within the sheet, or at which the proposed paths stopped at over 0.5 Å from the middle on that side, if the way from there has the same top. A barrier is the path's top over that landing, so it leaves out the energy to get away again afterwards. The binding energy is the free atom's and the empty sheet's, less that of the deepest minimum that counts, which needn't lie on the path. A height is over the sheet's middle plane, as that lies about the atom. The solid metal is fcc Ag.", "empty_sheet": {"cell": "C72", "unstrained_lattice_constant_A": 2.455, "faces_are_alike": true, "widest_straight_channel_radius_to_the_nuclei_A": 1.45, "buckling_A": 0.0, "cell_moment_muB": {"r²SCAN+rVV10": 0.0, "HSE06+rVV10": 0.0, "rev-vdW-DF2": 0.0, "RPBE": 0.0}, "work_function_of_the_upper_face_eV": 4.44}, "free_atom_moment_muB": {"r²SCAN+rVV10": 1.0, "HSE06+rVV10": 1.0, "rev-vdW-DF2": 1.0, "RPBE": 1.0}, "energies": {"barrier_from_above_eV": {"r²SCAN+rVV10": 10.95, "HSE06+rVV10": 11.59, "rev-vdW-DF2": 10.7, "RPBE": 10.99}, "binding_energy_eV": {"r²SCAN+rVV10": 0.28, "HSE06+rVV10": 0.18, "rev-vdW-DF2": 0.17, "RPBE": -0.25}, "top_over_the_free_atom_eV": {"r²SCAN+rVV10": 10.67, "HSE06+rVV10": 11.42, "rev-vdW-DF2": 10.53, "RPBE": 11.24}, "deepest_minimum_over_the_solid_metal_eV": {"r²SCAN+rVV10": 2.88}, "top_over_the_solid_metal_eV": {"r²SCAN+rVV10": 13.83}}, "agreement": {"barrier_from_above": "The 4 functionals span 0.89 eV (8% of r²SCAN+rVV10's value), and agree on the sign.", "binding_energy": "The 4 functionals span 0.53 eV (189% of r²SCAN+rVV10's value), and differ in sign.", "top_over_the_free_atom": "The 4 functionals span 0.89 eV (8% of r²SCAN+rVV10's value), and agree on the sign."}, "rates": {"about": "log₁₀ of the passages a second of an atom at the upper landing, by Arrhenius's law with an assumed, and not calculated, attempt frequency of 10¹³ per second. It leaves out getting away on the far side, and the atom's leaving by easier ways.", "at_100_C": {"r²SCAN+rVV10": -134.9, "HSE06+rVV10": -143.5, "rev-vdW-DF2": -131.5, "RPBE": -135.4, "spread_in_decades": 12.0}, "at_400_C": {"r²SCAN+rVV10": -69.0, "HSE06+rVV10": -73.8, "rev-vdW-DF2": -67.1, "RPBE": -69.3, "spread_in_decades": 6.7}}, "landing_from_above": {"height_A": 2.7, "nearest_neighbours_A": {"C": [2.69]}, "guest_hirshfeld_moment_muB": 0.85, "guest_bader_charge_e": 0.02, "largest_move_of_a_sheet_atom_A": 0.02, "cell_moment_muB": {"r²SCAN+rVV10": 1.0, "HSE06+rVV10": 1.0, "rev-vdW-DF2": 1.0, "RPBE": 1.0}, "work_function_of_the_upper_face_eV": 4.41}, "top_of_the_path": {"height_A": -0.62, "nearest_neighbours_A": {"C": [2.03, 2.03, 2.05, 2.05]}, "guest_hirshfeld_moment_muB": 0.08, "guest_bader_charge_e": 0.59, "sheet_bonds_opened": ["C–C from 1.45 to 3.37 Å", "C–C from 1.45 to 3.37 Å"], "largest_move_of_a_sheet_atom_A": 2.21, "cell_moment_muB": {"r²SCAN+rVV10": 1.0, "HSE06+rVV10": 1.0, "rev-vdW-DF2": 1.0, "RPBE": 1.0}, "work_function_of_the_upper_face_eV": 4.64, "energy_of_bending_the_sheet_alone_eV": 13.49}, "path": {"about": "From above to below, in r²SCAN+rVV10, without the finer mesh. Energies count from the landing from above, and the images' include the smearing's entropy.", "steps": [{"minimum_eV": 0.0, "height_A": 2.7, "nearest_neighbours_A": {"C": [2.69]}}, {"hop": "climbed", "top_eV": 10.98, "images_height_A": [2.7, 2.29, 1.65, 0.83, -0.62, -1.7, -2.34, -2.69, -2.7], "images_eV": [0.0, 0.57, 8.07, 9.61, 10.98, 9.39, 0.93, 0.23, 0.0], "images_cell_moment_muB": [1.0, 1.0, 1.0, 1.0, 1.0, 1.0, 1.0, 1.0, 1.0]}, {"minimum_eV": 0.0, "height_A": -2.7, "nearest_neighbours_A": {"C": [2.69]}}], "higher_paths_tops_eV": [12.43]}, "structures": {"about": "Cartesian positions in Å, from r²SCAN+rVV10, of the guest and of 24 of the sheet's atoms about its way.", "cell": [[15.023, 0.0, 0.0], [-7.512, 13.01, 0.0], [0.0, 0.0, 14.0]], "empty": ["C 0.00 1.45 0.00", "C 1.25 0.72 0.00", "C -1.25 3.61 0.00", "C 0.00 2.89 0.00", "C 2.50 -2.89 0.00", "C 1.25 -0.72 0.00", "C 2.50 -1.45 0.00", "C 2.50 1.45 0.00", "C 1.25 3.61 0.00", "C 2.50 2.89 0.00", "C -5.01 -1.45 0.00", "C -5.01 1.45 0.00", "C -3.76 0.72 0.00", "C -2.50 -2.89 0.00", "C -1.25 -3.61 0.00", "C -3.76 -0.72 0.00", "C -2.50 -1.45 0.00", "C -2.50 1.45 0.00", "C -1.25 0.72 0.00", "C -2.50 2.89 0.00", "C 0.00 -2.89 0.00", "C 1.25 -3.61 0.00", "C -1.25 -0.72 0.00", "C 0.00 -1.45 0.00"], "landing_from_above": ["Ag -1.26 0.71 2.71", "C 0.00 1.45 0.00", "C 1.25 0.72 0.00", "C -1.25 3.61 0.00", "C 0.00 2.89 0.00", "C 2.50 -2.89 0.00", "C 1.25 -0.72 0.00", "C 2.50 -1.45 0.00", "C 2.50 1.45 0.00", "C 1.25 3.61 0.00", "C 2.50 2.89 0.00", "C -5.01 -1.45 0.00", "C -5.01 1.45 0.00", "C -3.76 0.72 0.00", "C -2.50 -2.89 0.00", "C -1.25 -3.61 0.00", "C -3.76 -0.72 0.00", "C -2.50 -1.45 0.00", "C -2.51 1.45 0.00", "C -1.25 0.72 0.02", "C -2.50 2.89 0.00", "C 0.00 -2.89 0.00", "C 1.25 -3.61 0.00", "C -1.25 -0.73 0.00", "C 0.00 -1.45 0.00"], "top_of_the_path": ["Ag -1.89 0.00 -1.04", "C 0.32 1.47 -0.89", "C 1.42 0.72 -0.30", "C -1.27 3.54 -0.22", "C 0.03 2.88 -0.43", "C 2.52 -2.91 -0.02", "C 1.42 -0.72 -0.30", "C 2.57 -1.46 0.04", "C 2.57 1.46 0.04", "C 1.25 3.61 -0.15", "C 2.52 2.91 -0.02", "C -5.15 -1.47 0.35", "C -5.15 1.47 0.35", "C -3.95 0.74 0.33", "C -2.59 -2.83 -0.03", "C -1.27 -3.54 -0.22", "C -3.95 -0.74 0.32", "C -2.76 -1.44 0.09", "C -2.76 1.44 0.09", "C -0.16 0.67 -1.92", "C -2.59 2.83 -0.03", "C 0.03 -2.88 -0.43", "C 1.25 -3.61 -0.15", "C -0.17 -0.67 -1.92", "C 0.32 -1.48 -0.89"]}, "run_times": ["relaxation with r²SCAN+rVV10 in our DFT code (2 atoms): 4 s on 8 vCPUs (AMD EPYC).", "starting structures, relaxed by the learned potential PET-MAD-S 1.6 (72 atoms): 87 s on 4 vCPUs (AMD EPYC).", "r²SCAN+rVV10 relaxations in our DFT code, with searches for lower electronic states, 8 runs (72 to 73 atoms): 101 to 495 s each on 16 vCPUs (AMD EPYC, AMD EPYC 9755, Intel Xeon).", "a search for resting places and paths, by the learned potential PET-MAD-S 1.6 (73 atoms): 644 s on 8 vCPUs (AMD EPYC).", "r²SCAN+rVV10 climbing elastic band in our DFT code, with a search for lower electronic states at its top, 2 runs (73 atoms): 2,809 to 5,315 s each on 16 vCPUs (Intel Xeon).", "single points in our DFT code, with searches for lower electronic states, by r²SCAN+rVV10, rev-vdW-DF2, RPBE, 4 runs (1 to 73 atoms): 34 to 611 s each on 16 vCPUs (AMD EPYC, Intel Xeon).", "HSE06+rVV10 single point in our DFT code, started from r²SCAN+rVV10's, with searches for lower electronic states, 3 runs (72 to 73 atoms): 22 to 43 s each on one H100.", "single points in our DFT code, with searches for lower electronic states, by r²SCAN+rVV10 (72 atoms): 257 s on 16 vCPUs (Intel Xeon).", "HSE06+rVV10 single point in our DFT code, started from r²SCAN+rVV10's, with searches for lower electronic states (1 atoms): 17 s on one H200.", "r²SCAN+rVV10 relaxation of the solid metal in our DFT code (1 atoms): 7 s on 8 vCPUs (AMD EPYC)."]}